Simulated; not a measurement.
{"formula": "Sc2GaSi", "space_group": "P2_1/m", "property": "plasma frequency and Fermi velocity", "method": {"name": "r²SCAN", "program": "The DFT code and BoltzTraP2 26.3.1", "known_error": "In our tests on 28 metals, its plasma frequencies missed the measured ones by 13% in the median and were mostly too high, most of all in the magnets Fe and FeSn, at 1.7 and 2.6 times the measured."}, "notes": ["BoltzTraP2 interpolated the bands from 994 irreducible k-points. The sums over the Fermi surface are at 300 K, without spin–orbit coupling. The plasma frequency is Drude's, unscreened. All electrons are taken to have one mean free path λ, which isn't calculated. Correlations that make electrons heavier are left out."], "structure": {"cell": {"a": 5.404, "b": 3.763, "c": 7.852, "beta": 107.68}, "sites": [["Sc", "2e", 0.2004, 0.25, 0.4274], ["Sc", "2e", 0.7138, 0.25, 0.9337], ["Ga", "2e", 0.6252, 0.25, 0.291], ["Si", "2e", 0.1333, 0.25, 0.7907]], "relaxed_in": "r²SCAN", "starting_structure": "a calculated one from the Open Quantum Materials Database"}, "values": {"plasma_frequency_eV": 3.54, "rms_fermi_velocity_1e5_m_per_s": 3.81, "resistivity_times_mean_free_path_1e-16_ohm_m2": 15.7, "lowest_plasma_frequency_eV": 2.05, "highest_plasma_frequency_eV": 5.02, "resistivity_times_mean_free_path_along_best_axis_1e-16_ohm_m2": 7.85, "resistivity_times_mean_free_path_along_worst_axis_1e-16_ohm_m2": 45.3}, "ground_state": {"method": "r²SCAN", "program": "dft", "energy_above_hull_meV_per_atom": 0, "magnetic_order": "none"}, "notes_on_the_results": {"notes": ["The plasma frequency is 5.02 eV along b, 2.87 at 17° from a and 2.05 at 17° from the normal to the ab plane, with a root mean square of 3.54. On their own k-mesh, these sums have 0.63 states per eV and atom at the Fermi level.", "The resistivity times λ is 7.85 × 10⁻¹⁶ Ω m² along b, 24.2 at 15° from a and 45.3 at 15° from the normal to the ab plane, with a harmonic mean of 15.7."]}, "run_times": {"this_property": ["r²SCAN single point with band energies, 5 runs (8 atoms, 288 k-points): from 9 s (bands at 144 k-points) to 27 s (bands at 994 k-points) on 16 vCPUs (AMD EPYC), summing to 77 s.", "BoltzTraP2, band interpolation and Boltzmann transport, 3 runs (8 atoms, 5 bands): from 4 s (144 irreducible k-points) to 6 s (994 irreducible k-points) on 4 vCPUs (AMD EPYC), summing to 14 s.", "Together these used 21 vCPU-minutes."]}}